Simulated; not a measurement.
{"formula": "KCeUS4", "space_group": "Imma", "property": "magnetic ground state among collinear orders", "method": {"name": "r²SCAN+rVV10", "program": "dft", "known_error": "On compounds of Ce, Yb and the actinides in our tests, it told rightly whether a magnet has a net moment or is an antiferromagnet in 29 of 41, and gave moments to 30 of 43 that have no magnetic order. Its competing phases and elements may have used any of our builds. Put on one zero, their energies agreed within 0.13 meV per atom in nine of ten, but about one magnetic run in fifty ended in another state."}, "notes": ["The moments are spins alone, and a site's is that within a sphere whose radius is about 0.4 of its atom's shortest bond.", "A label such as S1 counts that element's sites, in the structure's order.", "The values with spin–orbit coupling rest on a further run, with no atom moved and the spins started along c. All the others leave it out. A small change in Ce's spin doesn't show that the coupling matters little.", "r²SCAN leaves the 4f electron of trivalent Ce at the Fermi level, which can make an insulator a metal. A partly filled 4f shell has several states in r²SCAN, and a calculation can end in one that is up to 0.1 eV per atom above the lowest.", "A partly filled 5f shell has several states in r²SCAN, and a calculation can end in one that is up to 0.1 eV per atom above the lowest, with another gap and another ranking of the magnetic orders.", "The moments on uranium are the spins alone, without the orbital moment, which opposes the spin and is usually as large or larger. The real moments on uranium, and their order, may be quite different, or they may vanish.", "r²SCAN puts the filled 5f levels of uranium too high and the empty ones too low, so the real gap may be much wider than r²SCAN's.", "The ground state's two gaps alone don't show whether spin–orbit coupling has inverted the bands.", "The moment on Ce is the spin alone, without the orbital moment, which opposes the spin and is usually larger."], "caution": "Some of these results are doubtful; see the notes after them.", "structure": {"cell": {"a": 8.396, "b": 8.626, "c": 11.968}, "sites": [["K", "4e", 0, 0.25, 0.6274], ["Ce", "4a", 0, 0, 0], ["U", "4c", 0.25, 0.25, 0.25], ["S", "8h", 0, 0.0448, 0.2385], ["S", "8i", 0.2208, 0.25, 0.0257]], "relaxed_in": "r²SCAN+rVV10", "starting_structure": "a calculated one from the Alexandria database"}, "values": {"magnetic_order": "ferrimagnetic", "kind_of_order_is_decided_in_this_method": false, "net_moment_μB_per_formula_unit": 2.0, "magnetisation_T": 0.11, "site_moments_μB": {"Ce": [1.0, -1.0], "U": 1.94, "S1": -0.04, "S2": -0.03}, "with_spin_orbit": {"sizes_of_spin_moments_μB": {"Ce": 0.99, "U": 1.82}, "net_spin_moment_μB_per_formula_unit": 1.9}, "without_it_on_the_same_k_points": {"sizes_of_spin_moments_μB": {"Ce": 1.0, "U": 1.94}, "net_spin_moment_μB_per_formula_unit": 2.0}, "list_of_orders": [{"order": "Ce opposed to U (spins opposed in none of the U–U pairs at 4.19 Å, none at 7.33 Å, none of the Ce–Ce pairs at 4.33 Å and all of the Ce–U pairs at 4.22 Å)", "energy_meV_per_magnetic_atom": -41}, {"order": "spins opposed in all of the U–U pairs at 4.19 Å, all at 7.33 Å, all of the Ce–Ce pairs at 4.33 Å and half of the Ce–U pairs at 4.22 Å", "energy_meV_per_magnetic_atom": -35}, {"order": "the ground state's order (spins opposed in none of the U–U pairs at 4.19 Å, none at 7.33 Å, all of the Ce–Ce pairs at 4.33 Å and half of the Ce–U pairs at 4.22 Å)", "energy_meV_per_magnetic_atom": -29}, {"order": "parallel spins", "energy_meV_per_magnetic_atom": 0}]}, "ground_state": {"method": "r²SCAN+rVV10", "program": "dft", "energy_above_hull_meV_per_atom": 109}, "notes_on_the_results": {"notes": ["By their coarse meshes of k-points, the list's energies can be several meV off.", "The magnetic order is undecided, since the runs disagree on how the lowest states rank. One of them has a net moment of 1.0 μB per formula unit, and the values are for another. Ce spins are opposed in all of the Ce–Ce pairs at 4.31 Å.", "This is the lowest state found from 12 collinear starts. The list's distances and energies, per Ce or U atom, are from rougher runs with fewer k-points, on the structure relaxed from parallel spins. With the two compared states relaxed and with the full k-points, this state lies 0.3 meV per Ce or U atom below parallel spins. The order that is lowest in the list was relaxed too, and ended clearly higher. The list leaves out further states, from −28 up.", "The list's differences are far larger than the final runs', so its states probably have other fillings of the orbitals, and those differences aren't couplings of the spins.", "A run with spin–orbit coupling can settle in several states, so it was started both afresh and from the saved density of a run without the coupling. The start from the density gives the values with the coupling, since it ended 37 meV per Ce or uranium atom below the fresh start, which had no gap, or one under 0.05 eV. The run without the coupling on the same k-mesh was started from the saved density too, since a fresh one doesn't reliably find the ground state. These starts can't rule out a still lower state. Each run that read the density was on the DFT code, and its time includes a repeat of the run that saved it."]}}